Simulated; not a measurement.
{"formula": "AcPt3Zn2", "space_group": "P6/mmm", "property": "Bader charges", "method": {"name": "r²SCAN, with Bader's analysis of the density", "program": "our DFT code", "known_error": "In our tests on over 100 crystals, our DFT code's and VASP's mean charges of an element differed by 0.01 e in the median, and by about 0.3 e at most, in perchlorates, where our DFT code's match a calculation with all the electrons."}, "notes": ["A Bader charge is not an oxidation state: in a salt it's usually smaller, and in an alloy it also counts how the atoms share the space.", "Our own script averages the atoms' charges, and gives any maximum of the density on a bond between two like atoms of a non-metal or metalloid to those atoms.", "Electrons between the atoms, as in an electride, count as an atom's unless the density has a maximum there.", "The values leave out spin–orbit coupling."], "structure": {"cell": {"a": 5.653, "c": 4.006}, "sites": [["Ac", "1a", 0, 0, 0], ["Pt", "3g", 0.5, 0, 0.5], ["Zn", "2c", "1/3", "2/3", 0]], "relaxed_in": "r²SCAN", "starting_structure": "a calculated one from the Alexandria database"}, "values": {"mean_charges_e": {"Ac": 1.83, "Pt": -0.87, "Zn": 0.39}, "mean_basin_volumes_Å3": {"Ac": 23.3, "Pt": 21.3, "Zn": 11.9}}, "ground_state": {"method": "r²SCAN", "program": "our DFT code", "energy_above_hull_meV_per_atom": 0, "magnetic_order": "none"}, "run_times": {"this_property": ["Our DFT code, r²SCAN single point with Bader charges (6 atoms, 972 k-points): 39 s on 4 vCPUs (Intel Xeon)."]}}